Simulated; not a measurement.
{"material": "amorphous Hf₄₀Al₃₁Ta₂₉ oxide", "family": "amorphous high-κ oxides", "design": {"base": "Al", "second": "Ta", "second_percent": 29, "third": "Hf", "third_percent": 40, "fourth": null, "fourth_percent": 0, "nitrogen": 0}, "nominal_atomic_percent": {"Al": 10.37, "Hf": 13.38, "O": 66.56, "Ta": 9.7}, "method": "One cell of this glass, which learned potentials quenched from the melt and DFT then relaxed. One cell's values scatter about the glass's. Springs kept the hot anions from pairing. So fast a quench leaves more disorder than a real glass has, and the composition may really crystallise or unmix. VASP then calculated the cells in r²SCAN+rVV10 at one k-point, without spin. A cell counts as relaxed if no force is over 0.15 eV/Å. A learned potential proposes how the ions follow a strain or a field, and directions in which it slides are pinned. That can leave one cell's modulus a fifth too high. The moduli are Voigt's averages, an upper bound. Neighbours are counted within 1.32 times the cation's usual distance to its three nearest anions, and their means are over the cations. The mean bond length averages each kind of bond's median. The formation energy is from the elements' crystals and molecules, whose runs had their own cutoff and k-meshes, with no correction. The electrons' responses are plain r²SCAN's. The spectrum is of independent electrons on a finer mesh, with the empty bands raised by HSE06's shift. Tauc's line is fitted where α is 30,000 to 200,000 per cm, and no gap is given where it ends well below the cells' lowest transitions. The index is at 633 nm, from ε∞ in a finite field, with that spectrum's dispersion.", "check_against_measurements": {"summary": "Against measurements on dense films and bulk glasses of oxides and oxynitrides, this method's mean error, and its root-mean-square error in a change, were: density 1% low and 5% (45 cases); Young's modulus 18% low and 21% (29 cases); index 1% high and 3% (34 cases); dielectric constant κ 3% low and 37% (76 cases); Tauc gap 13% low and 23% (31 cases, and 1 with no value). Over amorphous materials of all sorts, they were 1% high and 2% for 50 bond lengths, and 1% high and 13% for 53 coordination numbers. No formation energy or thermal conductivity was compared.", "properties": {"density": {"bar": "met", "least_change_taken_as_resolved": "12%"}, "Young's modulus": {"bar": "missed, with an error in a change of 21% (23% among films), against a bar of 11% and 64% for predicting no change", "least_change_taken_as_resolved": "26%"}, "refractive index": {"bar": "missed, with an error in a change of 4.1% among films, against a bar of 3.5% and 19% for predicting no change", "least_change_taken_as_resolved": "7%"}, "dielectric constant κ": {"bar": "missed, with an error in a change of 37% (45% among films), against a bar of 15% and 90% for predicting no change", "least_change_taken_as_resolved": "57%"}, "Tauc gap": {"bar": "missed, with an error in a change of 23%, against a bar of 9% and 39% for predicting no change", "least_change_taken_as_resolved": "26%"}, "mean bond length": {"bar": "missed, with an error in a change of 2.7% among films, against a bar of 2% and 22% for predicting no change", "least_change_taken_as_resolved": "4%"}, "mean coordination number": {"bar": "missed, with an error in a change of 13% (15% among films), against a bar of 10% and 69% for predicting no change", "least_change_taken_as_resolved": "17%"}}}, "atoms_in_the_cell": {"Al": 10, "Hf": 13, "O": 66, "Ta": 10}, "density_g_per_cm3": 7.384, "youngs_modulus_gpa": 132.36, "mean_coordination": 5.485, "mean_bond_length_angstrom": 1.996, "formation_energy_ev_per_atom": -3.351, "static_dielectric_constant": 14.879, "refractive_index": 1.995, "tauc_gap_ev": 5.142, "bulk_modulus_gpa": 112.01, "shear_modulus_gpa": 50.788, "electronic_dielectric_constant": 3.859, "hse06_gap_between_levels_at_gamma_ev": 5.021, "failures": [], "structure_from_the_learned_potential": {"cubic_cell_side_angstrom": 10.72, "positions_angstrom": {"Al": [[8.815, 1.145, 3.917], [2.844, 7.062, 7.523], [5.506, 1.396, 9.537], [1.73, 3.994, 6.588], [0.124, 3.788, 4.126], [5.039, 9.725, 7.9], [9.659, 2.394, 6.461], [4.602, 8.387, 5.214], [3.487, 1.511, 7.192], [6.976, 1.219, 1.707]], "Hf": [[7.659, 9.118, 9.793], [0.551, 9.753, 6.818], [7.307, 6.714, 1.038], [2.47, 9.564, 9.621], [10.565, 9.028, 3.619], [3.078, 4.088, 9.543], [0.815, 0.318, 1.45], [10.04, 4.968, 8.452], [8.574, 6.246, 4.66], [1.722, 6.307, 4.848], [3.68, 1.772, 1.289], [4.153, 5.259, 2.225], [7.184, 6.41, 7.717]], "O": [[2.717, 6.126, 3.162], [5.86, 4.96, 7.276], [6.589, 2.815, 9.165], [9.873, 2.379, 4.712], [5.69, 9.405, 6.271], [9.444, 9.11, 6.914], [7.456, 2.138, 3.171], [1.103, 4.123, 9.464], [2.277, 7.61, 10.428], [10.709, 3.455, 2.437], [6.929, 4.674, 0.834], [8.089, 0.117, 5.194], [0.774, 10.607, 5.0], [8.944, 10.609, 9.731], [5.516, 5.33, 3.649], [6.209, 6.954, 9.673], [5.488, 2.938, 5.379], [2.942, 1.42, 5.544], [4.238, 9.021, 0.307], [2.012, 1.524, 2.631], [0.227, 1.839, 0.128], [1.695, 5.745, 6.877], [0.751, 8.035, 5.139], [4.072, 5.291, 0.183], [10.7, 6.639, 9.261], [6.106, 10.445, 9.13], [9.829, 0.176, 2.781], [0.582, 9.433, 0.056], [4.155, 8.296, 8.539], [9.005, 5.951, 6.886], [2.512, 3.521, 0.909], [10.112, 0.916, 7.217], [3.565, 5.933, 8.71], [3.53, 10.69, 8.093], [4.102, 0.11, 2.663], [5.26, 8.38, 3.598], [9.357, 2.788, 8.911], [3.569, 7.108, 5.87], [7.983, 2.755, 6.685], [1.74, 4.054, 4.84], [8.776, 8.392, 4.471], [0.923, 5.792, 1.022], [8.853, 7.624, 10.648], [2.546, 0.38, 0.298], [8.031, 5.034, 8.963], [1.587, 9.696, 2.758], [5.58, 1.108, 0.642], [8.046, 6.481, 2.76], [5.2, 6.962, 1.432], [7.782, 4.415, 4.58], [2.89, 3.149, 7.601], [0.037, 3.673, 6.925], [4.033, 2.357, 9.938], [1.732, 8.468, 7.826], [8.099, 1.988, 0.612], [6.764, 10.459, 2.582], [3.323, 9.549, 4.998], [4.818, 3.198, 2.443], [1.057, 0.1, 8.638], [5.207, 1.647, 7.592], [6.813, 8.786, 0.837], [10.47, 5.532, 4.387], [7.029, 7.206, 5.765], [9.605, 4.479, 0.027], [10.49, 7.853, 2.07], [7.349, 8.458, 7.933]], "Ta": [[5.317, 9.37, 2.055], [2.543, 0.228, 4.134], [0.607, 3.986, 0.791], [6.258, 3.624, 3.851], [4.348, 7.136, 10.244], [7.921, 3.597, 10.406], [10.201, 1.12, 9.203], [0.295, 7.474, 0.226], [7.804, 9.134, 5.968], [6.3, 3.165, 7.149]]}}, "structure_relaxed_by_dft": {"cubic_cell_side_angstrom": 10.706, "positions_angstrom": {"Al": [[8.799, 1.153, 3.912], [2.835, 7.059, 7.516], [5.503, 1.387, 9.52], [1.747, 3.987, 6.569], [0.129, 3.785, 4.126], [5.041, 9.706, 7.893], [9.642, 2.388, 6.458], [4.593, 8.376, 5.201], [3.466, 1.506, 7.209], [6.982, 1.202, 1.697]], "Hf": [[7.653, 9.096, 9.776], [0.557, 9.735, 6.801], [7.3, 6.709, 1.037], [2.47, 9.563, 9.625], [10.529, 9.027, 3.617], [3.079, 4.082, 9.539], [0.808, 0.323, 1.442], [10.04, 4.965, 8.426], [8.558, 6.226, 4.665], [1.716, 6.309, 4.844], [3.681, 1.77, 1.289], [4.143, 5.256, 2.217], [7.167, 6.397, 7.708]], "O": [[2.716, 6.148, 3.154], [5.833, 4.956, 7.272], [6.582, 2.805, 9.146], [9.857, 2.379, 4.707], [5.682, 9.392, 6.263], [9.437, 9.086, 6.9], [7.449, 2.135, 3.153], [1.105, 4.126, 9.446], [2.283, 7.608, 10.439], [10.685, 3.454, 2.439], [6.916, 4.665, 0.834], [8.084, 0.122, 5.189], [0.742, 10.597, 4.978], [8.945, 10.576, 9.717], [5.493, 5.322, 3.65], [6.221, 6.957, 9.66], [5.459, 2.921, 5.366], [2.876, 1.415, 5.58], [4.244, 9.016, 0.295], [2.007, 1.533, 2.629], [0.235, 1.855, 0.127], [1.684, 5.738, 6.869], [0.746, 8.043, 5.145], [4.105, 5.266, 0.174], [10.689, 6.636, 9.244], [6.112, 10.428, 9.116], [9.801, 0.179, 2.768], [0.585, 9.434, 0.05], [4.16, 8.273, 8.516], [8.992, 5.938, 6.862], [2.512, 3.518, 0.903], [10.092, 0.902, 7.2], [3.538, 5.934, 8.712], [3.536, 10.673, 8.114], [4.091, 0.114, 2.668], [5.258, 8.363, 3.594], [9.352, 2.795, 8.881], [3.554, 7.106, 5.863], [7.967, 2.741, 6.68], [1.754, 4.061, 4.82], [8.756, 8.366, 4.461], [0.93, 5.783, 1.016], [8.854, 7.614, 10.639], [2.542, 0.391, 0.304], [8.024, 5.031, 8.945], [1.578, 9.698, 2.759], [5.579, 1.075, 0.64], [8.036, 6.451, 2.757], [5.188, 6.956, 1.427], [7.768, 4.395, 4.586], [2.899, 3.158, 7.605], [0.055, 3.655, 6.904], [4.037, 2.346, 9.932], [1.737, 8.466, 7.835], [8.098, 1.974, 0.6], [6.761, 10.442, 2.594], [3.322, 9.548, 4.995], [4.812, 3.194, 2.42], [1.073, 0.125, 8.619], [5.189, 1.634, 7.586], [6.815, 8.775, 0.843], [10.459, 5.529, 4.383], [7.007, 7.185, 5.76], [9.593, 4.479, 0.016], [10.473, 7.849, 2.073], [7.339, 8.445, 7.915]], "Ta": [[5.31, 9.362, 2.051], [2.521, 0.239, 4.129], [0.599, 3.967, 0.785], [6.243, 3.615, 3.841], [4.346, 7.124, 10.222], [7.911, 3.592, 10.383], [10.191, 1.118, 9.18], [0.3, 7.461, 0.232], [7.789, 9.12, 5.958], [6.278, 3.158, 7.132]]}}, "run_times": ["melt and quench on the learned potential PET-MAD-S 1.6 (with VASP's single points, to correct its pressure), 6 runs (99 to 101 atoms): 3,480 to 7,638 s each on 4 vCPUs (AMD EPYC, Intel Xeon).", "r²SCAN+rVV10 relaxation in VASP, 6 runs (99 to 101 atoms): 284 to 889 s each on 16 vCPUs (AMD EPYC, Intel Xeon).", "r²SCAN response to a field in VASP, 4 runs (99 to 101 atoms): 1,167 to 2,061 s each on 16 vCPUs (AMD EPYC).", "r²SCAN+rVV10 force constants in VASP, 4 runs (99 to 101 atoms): 542 to 781 s each on 16 vCPUs (AMD EPYC, Intel Xeon).", "r²SCAN+rVV10 elastic constants in VASP, 6 runs (99 to 101 atoms): 642 to 1,543 s each on 16 vCPUs (AMD EPYC, Intel Xeon).", "HSE06 levels in VASP, 4 runs (99 to 101 atoms): 144 to 294 s each on 16 vCPUs (AMD EPYC, Intel Xeon).", "r²SCAN optical spectrum in VASP, 4 runs (99 to 101 atoms): 393 to 650 s each on 16 vCPUs (AMD EPYC, Intel Xeon)."]}